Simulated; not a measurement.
{"formula": "CoNi3Cu", "space_group": "R3m", "property": "magnetic moments under pressure", "method": {"name": "r²SCAN, from cells of slightly less and more volume with the shape and atoms relaxed, at 0 K", "program": "dft", "known_error": "In our tests of r²SCAN on three strongly magnetic metals, the net moment's fall with pressure was within 12% of the measured one in two of them, but three times too small in YFe₂, and in 29 crystals whose d ln m/d ln V was 1 or more, another meta-GGA found no magnetic order in half, and typically differed by a factor of two in the rest."}, "notes": ["The remaining notes are on the crystal's structure and ground state.", "r²SCAN puts the magnetic metals Cr, Fe and Co too low in energy beside many of their compounds, so one that has been made can seem unstable, most of all where that element is among its competing phases.", "r²SCAN can give a metal moments that are too large, or that the real one lacks, and can choose the wrong order."], "caution": "The crystal's structure or ground state is in some doubt; see the notes after the results.", "values": {"log_moment_slope_with_log_volume": 0.79, "hydrostatic_bulk_modulus_GPa": 209}, "structure": {"cell": {"a": 2.465, "c": 30.481}, "sites": [["Co", "3a", 0, 0, 0], ["Ni", "3a", 0, 0, 0.2014], ["Ni", "3a", 0, 0, 0.3992], ["Ni", "3a", 0, 0, 0.6008], ["Cu", "3a", 0, 0, 0.8007]], "relaxed_in": "r²SCAN", "starting_structure": "a calculated one from the Alexandria database"}, "ground_state": {"method": "r²SCAN", "program": "dft", "energy_above_hull_meV_per_atom": 32, "magnetic_order": "ferromagnetic", "kind_of_order_is_decided_in_this_method": false}, "notes_on_the_results": {"notes": ["With 2% less and more volume (steps of 0.02 in ln V), and the shape and atoms relaxed, in the same magnetic order, the pressure changes by +4.37 and −3.97 GPa, which is a bulk modulus of 209 GPa. Each 1% of volume changes a by 0.32% and c by 0.35%.", "The integral of the spin density's size, which is 0.93 μB per atom, changes by −1.65% when squeezed and by +1.52% when stretched, so d ln m/d ln V is 0.79. The net moment changes by −0.053 and +0.048 μB per formula unit.", "The remaining notes are on the crystal's structure and ground state.", "The magnetic order is undecided, since the lowest states are too close to rank with confidence."]}, "run_times": {"this_property": ["r²SCAN relaxation in a fixed cell, 5 runs (5 atoms, 1,600 k-points, spin-polarised): from 15 s to 27 s (both of those: 3 steps) on 16 vCPUs (AMD EPYC), summing to 1.8 min."]}}